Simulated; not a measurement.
{"material": "amorphous Zn₇₁In₂₉ oxide", "family": "amorphous oxide semiconductors", "design": {"base": "Zn", "second": "In", "second_percent": 29, "third": null, "third_percent": 0, "fourth": null, "fourth_percent": 0}, "nominal_atomic_percent": {"In": 13.52, "O": 53.38, "Zn": 33.1}, "method": "One cell of this glass, which learned potentials quenched from the melt and DFT then relaxed. One cell's values scatter about the glass's. Springs kept the hot anions from pairing. So fast a quench leaves more disorder than a real glass has, and the composition may really crystallise or unmix. VASP then calculated the cells in r²SCAN+rVV10 at one k-point, without spin. A cell counts as relaxed if no force is over 0.15 eV/Å. A learned potential proposes how the ions follow a strain or a field, and directions in which it slides are pinned. That can leave one cell's modulus a fifth too high. The moduli are Voigt's averages, an upper bound. Neighbours are counted within 1.32 times the cation's usual distance to its three nearest anions, and their means are over the cations. The mean bond length averages each kind of bond's median. The formation energy is from the elements' crystals and molecules, whose runs had their own cutoff and k-meshes, with no correction. The electrons' responses are plain r²SCAN's. The spectrum is of independent electrons on a finer mesh, with the empty bands raised by HSE06's shift. Tauc's line is fitted where α is 30,000 to 200,000 per cm, and no gap is given where it ends well below the cells' lowest transitions. The index is at 633 nm, from ε∞ in a finite field, with that spectrum's dispersion.", "check_against_measurements": {"summary": "Against measurements on dense films and bulk glasses of oxides and oxynitrides, this method's mean error, and its root-mean-square error in a change, were: density 1% low and 5% (45 cases); Young's modulus 18% low and 21% (29 cases); index 1% high and 3% (34 cases); dielectric constant κ 3% low and 37% (76 cases); Tauc gap 13% low and 23% (31 cases, and 1 with no value). Over amorphous materials of all sorts, they were 1% high and 2% for 50 bond lengths, and 1% high and 13% for 53 coordination numbers. No formation energy or thermal conductivity was compared.", "properties": {"density": {"bar": "met", "least_change_taken_as_resolved": "12%"}, "Young's modulus": {"bar": "missed, with an error in a change of 21% (23% among films), against a bar of 11% and 64% for predicting no change", "least_change_taken_as_resolved": "26%"}, "refractive index": {"bar": "missed, with an error in a change of 4.1% among films, against a bar of 3.5% and 19% for predicting no change", "least_change_taken_as_resolved": "7%"}, "dielectric constant κ": {"bar": "missed, with an error in a change of 37% (45% among films), against a bar of 15% and 90% for predicting no change", "least_change_taken_as_resolved": "57%"}, "mean bond length": {"bar": "missed, with an error in a change of 2.7% among films, against a bar of 2% and 22% for predicting no change", "least_change_taken_as_resolved": "4%"}, "mean coordination number": {"bar": "missed, with an error in a change of 13% (15% among films), against a bar of 10% and 69% for predicting no change", "least_change_taken_as_resolved": "17%"}}}, "atoms_in_the_cell": {"In": 14, "O": 55, "Zn": 34}, "density_g_per_cm3": 6.166, "youngs_modulus_gpa": 104.145, "mean_coordination": 4.646, "mean_bond_length_angstrom": 2.056, "formation_energy_ev_per_atom": -1.614, "bulk_modulus_gpa": 92.859, "shear_modulus_gpa": 39.657, "failures": [], "structure_from_the_learned_potential": {"cubic_cell_side_angstrom": 10.877, "positions_angstrom": {"In": [[2.094, 3.295, 8.075], [8.481, 6.564, 5.174], [2.13, 7.936, 4.196], [4.236, 9.724, 5.957], [8.035, 3.584, 2.843], [9.54, 10.796, 10.084], [2.984, 4.29, 2.469], [1.681, 1.213, 5.383], [7.543, 0.646, 1.761], [9.798, 8.307, 1.94], [4.526, 1.314, 3.272], [4.153, 8.834, 9.234], [9.849, 9.986, 4.715], [5.444, 3.813, 0.189]], "O": [[2.533, 7.694, 10.215], [8.067, 2.723, 6.233], [1.035, 3.742, 1.766], [2.93, 1.544, 7.184], [3.93, 3.818, 9.333], [6.757, 4.027, 9.127], [0.318, 0.876, 3.714], [9.962, 3.732, 3.763], [9.342, 6.675, 3.28], [3.982, 7.681, 5.423], [6.776, 2.006, 3.341], [4.15, 2.662, 1.531], [3.088, 0.132, 1.905], [2.967, 2.533, 4.181], [5.175, 3.568, 6.492], [4.13, 0.086, 9.958], [7.161, 4.792, 1.323], [10.127, 5.313, 6.122], [5.801, 10.519, 2.616], [6.678, 7.638, 4.116], [8.677, 9.967, 2.877], [0.447, 8.927, 3.386], [7.349, 5.018, 4.173], [0.421, 2.506, 6.737], [4.416, 6.55, 8.319], [1.356, 4.795, 9.426], [1.604, 5.84, 3.636], [1.844, 1.959, 9.932], [5.173, 0.682, 5.317], [2.476, 4.777, 6.523], [9.255, 4.775, 9.937], [8.9, 10.293, 8.145], [0.221, 10.678, 6.214], [0.676, 10.407, 8.909], [7.912, 7.566, 1.151], [10.574, 6.461, 0.948], [2.648, 10.214, 4.672], [3.877, 5.326, 0.747], [6.714, 2.092, 0.224], [6.334, 1.098, 8.069], [7.521, 10.409, 10.779], [2.992, 9.577, 7.68], [9.129, 2.173, 1.482], [10.611, 9.592, 0.491], [1.454, 7.556, 6.265], [3.676, 7.985, 2.684], [4.42, 5.027, 3.761], [7.822, 10.469, 5.39], [5.1, 8.442, 0.175], [5.68, 9.16, 7.495], [10.647, 7.577, 8.835], [7.248, 5.878, 6.852], [7.547, 7.459, 9.059], [9.338, 1.859, 9.201], [9.402, 8.174, 6.136]], "Zn": [[10.724, 6.855, 7.058], [0.914, 8.745, 10.088], [3.117, 5.656, 9.768], [6.174, 7.321, 7.55], [4.91, 6.848, 3.923], [4.839, 1.705, 7.018], [6.97, 9.491, 3.852], [10.783, 2.345, 2.615], [10.791, 5.423, 2.652], [9.851, 3.377, 5.725], [8.625, 5.923, 0.469], [10.868, 6.01, 9.966], [8.539, 3.019, 10.632], [7.195, 10.383, 7.266], [7.966, 5.509, 8.678], [7.005, 8.505, 10.659], [1.138, 3.454, 10.819], [1.005, 5.204, 5.322], [1.112, 9.289, 7.217], [7.698, 2.48, 8.172], [3.121, 6.665, 6.864], [1.537, 10.494, 2.859], [10.402, 0.932, 7.685], [5.179, 4.614, 8.118], [2.463, 0.396, 8.777], [3.644, 7.209, 0.951], [3.78, 4.001, 5.245], [6.006, 0.669, 9.947], [7.107, 1.361, 5.148], [6.804, 4.22, 5.781], [8.958, 8.4, 8.101], [3.207, 1.348, 0.363], [4.414, 9.574, 1.671], [7.282, 6.453, 2.645]]}}, "structure_relaxed_by_dft": {"cubic_cell_side_angstrom": 10.825, "positions_angstrom": {"In": [[2.08, 3.265, 8.027], [8.43, 6.534, 5.13], [2.128, 7.908, 4.189], [4.214, 9.673, 5.94], [8.015, 3.56, 2.818], [9.533, 10.815, 10.083], [2.944, 4.25, 2.449], [1.664, 1.171, 5.348], [7.494, 0.641, 1.76], [9.745, 8.277, 1.945], [4.462, 1.284, 3.258], [4.132, 8.774, 9.19], [9.794, 9.932, 4.711], [5.412, 3.783, 0.196]], "O": [[2.518, 7.658, 10.196], [8.027, 2.701, 6.208], [1.001, 3.727, 1.72], [2.91, 1.513, 7.141], [3.937, 3.747, 9.284], [6.77, 4.021, 9.111], [0.28, 0.841, 3.706], [9.927, 3.712, 3.739], [9.307, 6.626, 3.252], [3.987, 7.629, 5.419], [6.74, 2.004, 3.326], [4.12, 2.637, 1.536], [3.025, 0.13, 1.858], [2.91, 2.519, 4.148], [5.144, 3.551, 6.468], [4.092, 0.072, 9.915], [7.168, 4.755, 1.272], [10.056, 5.276, 6.078], [5.749, 10.47, 2.602], [6.652, 7.593, 4.097], [8.617, 9.925, 2.868], [0.425, 8.858, 3.397], [7.302, 4.987, 4.128], [0.428, 2.49, 6.689], [4.405, 6.52, 8.311], [1.357, 4.804, 9.323], [1.625, 5.797, 3.598], [1.776, 1.981, 9.867], [5.136, 0.674, 5.29], [2.468, 4.742, 6.498], [9.298, 4.776, 9.862], [8.861, 10.295, 8.145], [0.238, 10.589, 6.208], [0.661, 10.378, 8.922], [7.88, 7.535, 1.139], [10.567, 6.485, 0.931], [2.657, 10.159, 4.615], [3.87, 5.282, 0.742], [6.663, 2.073, 0.244], [6.299, 1.103, 8.047], [7.513, 10.367, 10.731], [2.95, 9.485, 7.643], [9.102, 2.142, 1.454], [10.603, 9.629, 0.58], [1.434, 7.467, 6.217], [3.661, 7.954, 2.685], [4.424, 4.964, 3.717], [7.784, 10.414, 5.381], [5.087, 8.386, 0.173], [5.647, 9.115, 7.49], [10.66, 7.633, 8.753], [7.213, 5.835, 6.807], [7.549, 7.413, 9.011], [9.319, 1.908, 9.176], [9.345, 8.137, 6.108]], "Zn": [[10.653, 6.781, 7.035], [0.946, 8.765, 10.127], [3.118, 5.604, 9.724], [6.16, 7.282, 7.509], [4.891, 6.787, 3.91], [4.811, 1.697, 7.001], [6.909, 9.449, 3.844], [10.749, 2.316, 2.599], [10.754, 5.392, 2.624], [9.8, 3.346, 5.694], [8.618, 5.918, 0.427], [0.068, 6.079, 9.908], [8.463, 3.059, 10.592], [7.164, 10.342, 7.252], [7.995, 5.474, 8.596], [6.987, 8.477, 10.589], [0.951, 3.471, 10.7], [1.006, 5.179, 5.289], [1.053, 9.18, 7.256], [7.677, 2.468, 8.143], [3.11, 6.619, 6.849], [1.466, 10.415, 2.77], [10.331, 0.935, 7.632], [5.186, 4.594, 8.093], [2.443, 0.382, 8.732], [3.636, 7.155, 0.97], [3.755, 3.971, 5.211], [5.965, 0.65, 9.913], [7.061, 1.352, 5.124], [6.752, 4.183, 5.723], [8.928, 8.404, 8.064], [3.14, 1.38, 0.341], [4.371, 9.538, 1.631], [7.227, 6.409, 2.6]]}}, "run_times": ["melt and quench on the learned potential PET-MAD-S 1.6, 6 runs (103 atoms): 2,245 to 2,975 s each on 16 vCPUs (AMD EPYC, Intel Xeon).", "r²SCAN+rVV10 relaxation in VASP, 6 runs (103 atoms): 761 to 2,660 s each on 16 vCPUs (AMD EPYC, Intel Xeon).", "r²SCAN response to a field in VASP, 4 runs (103 atoms): 1,825 to 3,846 s each on 16 vCPUs (AMD EPYC, Intel Xeon).", "r²SCAN+rVV10 force constants in VASP, 4 runs (103 atoms): 1,741 to 3,863 s each on 16 vCPUs (AMD EPYC, Intel Xeon).", "r²SCAN+rVV10 elastic constants in VASP, 6 runs (103 atoms): 1,940 to 18,004 s each on 16 vCPUs (AMD EPYC).", "HSE06 levels in VASP, 4 runs (103 atoms): 259 to 407 s each on 16 vCPUs (AMD EPYC, Intel Xeon).", "r²SCAN optical spectrum in VASP, 4 runs (103 atoms): 1,417 to 1,812 s each on 16 vCPUs (AMD EPYC, Intel Xeon).", "r²SCAN response to a field in VASP (again, by damped steps, as the Born charges had missed their sum rule), 2 runs (103 atoms): 3,273 to 3,525 s each on 16 vCPUs (AMD EPYC, Intel Xeon)."]}